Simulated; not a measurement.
{"formula": "CuNb2Se4", "space_group": "P3m1", "property": "orbital make-up of the electronic states", "method": {"name": "r²SCAN+rVV10, with Löwdin's projections of the states", "program": "our DFT code", "known_error": "In our tests on 61 crystals, our DFT code and VASP agreed within 0.05 eV on a centre and 1 point on a share nine times in ten, but another choice of orbitals often changes a share by 10 to 60% of itself, and typically moves a centre by 0.1 eV, or by 0.3 for an early metal's d and 0.7 for a metal's p."}, "notes": ["Our DFT code projects the states on free atoms' orbitals, made orthogonal by Löwdin's method, and our own script averages over energy, so counts and shares are approximate.", "A shell's centre is the mean energy of the middle 80% of its filled states, over all its element's atoms, and its marks are the means around their 10% and 90% points. Its count includes its share of the bonds, so a formally empty shell has one too.", "Energies are from the Fermi level, and states are counted down to −12 eV, or −17 for Nb 4d and Se 4p. A shell may have gaps between its marks, so its centre is a mean and needn't be a level. Weight in a distant band can pull a mark far out, and the centre too.", "Densities of states are of both spins, and are converged to about 5%, except beside narrow peaks and in dips. Those at the Fermi level are averaged over about 0.1 eV, so beside a steep edge they take in its tail.", "The rest of the states lies in shells that aren't named, such as most elements' outer s, or in no orbital, as between the atoms. Most metals' empty p shells aren't projected on, so their neighbours' counts and shares take in part of that weight.", "These states are calculated without spin–orbit coupling, which would split Se 4p."], "values": {"filled_shells": {"Cu 3d": {"electrons_per_atom": 9.7, "centre_eV": -2.72, "lower_mark_eV": -4.6, "upper_mark_eV": -1.5}, "Nb 4d": {"electrons_per_atom": 4.2, "centre_eV": -2.61, "lower_mark_eV": null, "upper_mark_eV": -0.2}, "Se 4p": {"electrons_per_atom": 4.4, "centre_eV": -3.52, "lower_mark_eV": -5.9, "upper_mark_eV": -1.4}}, "states_at_the_fermi_level_per_eV_per_atom": 0.42, "mean_states_per_eV_per_atom_in_ranges_from_the_fermi_level": {"−1.5 to 0 eV": 0.53, "−0.3 to 0 eV": 0.73, "0 to 0.3 eV": 0.3, "0 to 1.5 eV": 0.11}, "shares_at_the_fermi_level_percent": {"Nb 4d": 75, "Se 4p": 18, "Cu 3d": 3, "the rest": 5}, "states_at_the_fermi_level_per_eV_per_atom_of_its_element": {"Cu 3d": 0.085, "Nb 4d": 1.1, "Se 4p": 0.13}}, "structure": {"cell": {"a": 3.511, "c": 13.301}, "sites": [["Cu", "1a", 0, 0, 0], ["Nb", "1a", 0, 0, 0.2233], ["Nb", "1b", "1/3", "2/3", 0.7034], ["Se", "1a", 0, 0, 0.5821], ["Se", "1a", 0, 0, 0.8271], ["Se", "1b", "1/3", "2/3", 0.097], ["Se", "1b", "1/3", "2/3", 0.3457]], "relaxed_in": "r²SCAN+rVV10", "starting_structure": "a calculated one from the Materials Project"}, "ground_state": {"method": "r²SCAN+rVV10", "program": "our DFT code", "energy_above_hull_meV_per_atom": 34, "magnetic_order": "none"}, "notes_on_the_results": {"notes": ["Part of Nb 4d lies far down, among the s bands, which pull its lower mark down to −8.0 eV, so that isn't given as a value.", "Within 1.5 eV of the Fermi level the density of states, per eV and atom and averaged over about 0.1 eV, is highest (1.20) at the lower end of that range. Unaveraged, it is under 0.002, as in a gap or a very light band, from about +1.13 to +1.38 eV.", "The remaining notes are on the crystal's structure and ground state.", "The crystal lies 34 meV per atom above another structure of this formula, one from our own calculations in space group Pmm2."]}, "run_times": {"this_property": ["Our DFT code, r²SCAN+rVV10 single point with density of states (7 atoms, 432 k-points, 2,420-point k-mesh for the density of states): 21 s on 16 vCPUs (AMD EPYC)."]}}